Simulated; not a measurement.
{"fragment": "Cl", "formula": "Cl", "covered_by": "N(CH3)2*, 4 in the cell, or 3.5 a nm²", "face": "NiSi₂(111)", "about": "Part of a network of reactions for the thermal atomic layer deposition of NiSi2 on itself. The slab was cut from the crystal at rev-vdW-DF2's lattice (a = 5.437 Å), and is 10.9 Å thick, with its lowest 50% of atoms held and Si outermost. In rev-vdW-DF2 it had the lowest surface energy of 18 endings of 9 low-index faces that aren't polar, each in its smallest cell, at chemical potentials midway between those of the film's equilibria with its two neighbouring solids. In rev-vdW-DF2's tests of this slab with Cl, CO and an adatom, a finer k-mesh than the energies' moved an energy of adsorption by up to 0.02 eV (2.5%), a wider cell (where the site was the same) by 0.009 eV (1.1%), and more held layers by 0.01 eV (1.2%), where the percentages are of those energies' mean size.", "method": "Plane-wave PAW DFT in our DFT code. rev-vdW-DF2 made the structures and vibrations, from starts that learned potentials proposed, and r²SCAN+rVV10, optB88-vdW and RPBE are single points on those structures. optB88-vdW is close kin to rev-vdW-DF2, so their agreement shows little. RPBE has no dispersion, so it binds large fragments too weakly, to the slab and to each other. A star marks what is adsorbed. Energies are electronic, with no zero-point energy unless they say so. PET-MAD ran with D3 dispersion. The slab is Ni36Si72, with its lowest 54 atoms held, in a cell of 1.15 nm² by 27.5 Å, with a dipole correction. Its k-mesh is 2×2 shifted for structures and 3×3 shifted for energies, which are extrapolated from a Gaussian smearing of 0.2 eV. Each energy had a search for lower electronic states. rev-vdW-DF2's also tested for a magnet, and the other methods have spin only where it found one. In a bond or a structure the slab's atoms are marked (s) and the layer's (l), and z is from the slab's highest atom under the layer alone. Atoms count as bonded within 1.22 times the sum of their covalent radii plus 0.1 Å, and hollows of different stacking aren't told apart. Wavenumbers are with the slab held still, so by the reduced mass the stretch of a bond to one of its atoms is too low, by up to about half where that atom is much the lighter. The layer is held still too, so the stretch of a heavy atom's bond to one of its light atoms can be several times too low. The layer's copies are spectators, and whatever the equation names is added to them. Every structure has that same count, which stay whole on the slab but are arranged anew, and its energy is taken against the layer alone, as its own search arranged it, which needn't be the lowest way. What is added can squeeze the spectators into the rest of a small cell, which can cost more than on a wide face at this coverage. Only a metal atom that is added, bare or in a complex, may bond to spectators, and not if one of its ligands is their like. Any other bond to one counts as another species, and so as another step. Whether such a layer would form, or last at a process's temperature, isn't tested here.", "the_layer_alone_in_rev-vdW-DF2": {"copies_by_their_bonds": {"N to 1 Si": 4}}, "known_errors": ["Against 9 binding energies of H, O and small molecules on Ru, Rh and Ir, derived from measurements, the mean absolute error was 0.33 eV (29% of the mean size) in rev-vdW-DF2, 0.49 (43%) in r²SCAN+rVV10, 0.33 (29%) in optB88-vdW and 0.29 (25%) in RPBE. In rev-vdW-DF2, all of them were too strong. RPBE's error is mostly that of NH₃ and two alkanes, which it binds too weakly or not at all. In rev-vdW-DF2, 7 differences between them of over 0.2 eV (0.61 on average) were 25% off, and 100% had the right sign. So rev-vdW-DF2 missed our pass mark (0.2 eV and 25%, with differences under 50% off and 85% right in sign). Trends between faces are barely tested. No measured case had a halogen, a precursor or a large ligand, or was on Mo or a compound.", "That check is of clean faces. Among spectators only two values were checked, water's binding among O on Ru and CO's barrier to burning among O on Rh (with 0.44 of a layer, against the measured 0.5), and the mean absolute error was 0.18 eV (20% of the mean size) in rev-vdW-DF2, 0.33 (37%) in r²SCAN+rVV10, 0.18 (21%) in optB88-vdW and 0.27 (30%) in RPBE. These are too few for a pass.", "A lower arrangement may exist. A fragment that is no step's reactant has seldom had such a start.", "Of 161 random states and tops on covered faces, a search twice as long from another seed found one lower by over 0.1 eV for 29 (18%), by 1.12 eV at most, and only a higher one for 25. It found one for 1 of the 2 that had none.", "In 14 random cases with no spin in the narrower cells, VASP's r²SCAN+rVV10 gave the saddles' heights over their two ends within 0.008 eV of this program's on average (1.0% of their mean size), and 0.04 eV at worst."], "search": "The learned potential PET-MAD relaxed 65 starts, and then 32 changes to the lowest. Another learned potential relaxed the lowest again. DFT relaxed 3 of the proposed structures.", "reaction": "Cl(g) → Cl*", "its_energy_eV": {"covered": {"rev-vdW-DF2": -3.42, "r²SCAN+rVV10": -3.46, "optB88-vdW": -3.46, "RPBE": -2.86, "range": "0.60 eV, 18% of their mean size (0.04 eV without RPBE)", "signs": "agree"}, "clean": {"rev-vdW-DF2": -3.57, "r²SCAN+rVV10": -3.67, "optB88-vdW": -3.57, "RPBE": -3.21}}, "rise_from_the_clean_face_eV": {"rev-vdW-DF2": 0.15, "r²SCAN+rVV10": 0.21, "optB88-vdW": 0.11, "RPBE": 0.35, "range": "0.24 eV, 117% of their mean size (0.10 eV without RPBE)", "signs": "agree"}, "in_rev-vdW-DF2": {"bonded": "Cl to 1 Si", "bonded_on_the_clean_face": "Cl to 1 Si", "bonds_to_the_slab_Å": {"Cl1–Si(s)": [2.15]}, "bader_charge_e": -0.73, "work_function_eV": {"the_layer_alone": 3.8, "with_it": 3.99}, "to_the_nearest_spectators_Å": ["Cl1–H(l) 2.84", "Cl1–H(l) 2.93", "Cl1–H(l) 2.97"], "structure_Å": "Cl1 0.00 0.00 2.07; Si(s) 0.14 -0.14 -0.06; H(l) 2.37 -1.53 1.80; H(l) -2.64 1.27 2.01; H(l) -2.14 -1.82 3.03"}, "run_times": ["a search for a fragment's layers with the learned potential PET-MAD (189 atoms): 6,676 s on 16 vCPUs (AMD EPYC).", "anneals by molecular dynamics, and relaxations with a learned potential, and not DFT (144 atoms): 36 s on one shared H100.", "relaxations with a learned potential, and not DFT, 2 runs (144 to 145 atoms): 2 s each on one shared H100.", "rev-vdW-DF2 relaxation of a slab in our DFT code, 8 runs (144 to 145 atoms): 97 to 474 s each on 16 vCPUs (AMD EPYC, Intel Xeon).", "rev-vdW-DF2 single point on a slab in our DFT code, with a search for lower electronic states, 3 runs (144 to 145 atoms): 49 to 339 s each on 16 vCPUs (AMD EPYC, Intel Xeon).", "a search for a fragment's poses with the learned potential PET-MAD (109 atoms): 105 s on 16 vCPUs (AMD EPYC).", "a search for a fragment's poses among spectators with the learned potential PET-MAD (145 atoms): 767 s on 16 vCPUs (AMD EPYC).", "r²SCAN+rVV10 single point on a slab in our DFT code, with a search for lower electronic states, 2 runs (144 to 145 atoms): 164 to 481 s each on 16 vCPUs (AMD EPYC, Intel Xeon).", "optB88-vdW single point on a slab in our DFT code, with a search for lower electronic states, 2 runs (144 to 145 atoms): 119 to 195 s each on 16 vCPUs (AMD EPYC, Intel Xeon).", "RPBE single point on a slab in our DFT code, with a search for lower electronic states, 2 runs (144 to 145 atoms): 48 to 139 s each on 16 vCPUs (AMD EPYC, Intel Xeon).", "rev-vdW-DF2 force constants of an adsorbate by finite differences in our DFT code (145 atoms): 108 s on 16 vCPUs (AMD EPYC)."]}